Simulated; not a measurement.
{"formula": "YSiBO5", "space_group": "P3_1", "property": "spontaneous polarisation and its reversal", "method": {"name": "r²SCAN, by the Berry phase along a path from a relaxed non-polar structure, at 0 K", "program": "The DFT code, with our own scripts for that structure, the path, the branch and the barrier", "known_error": "In our tests on 22 ferroelectric phases, the polarisation at 0 K was typically 28% from the one measured at finite temperature and usually too high, by half or more in all five with barriers under 5 meV per atom. At worst it was 6.6 times the measured one in SrBi₂Ta₂O₉ and 3.5 times in Sn₂P₂S₆, or 1.9 and 2.3 times other published values, which we took up only after seeing those misses. No measurement tests the barrier or the field."}, "notes": ["The polarisation is the change from the reference, a non-polar structure halfway to the reversed crystal, on the one branch that the Berry phase follows over 6 points of a path from there to the crystal, which are interpolated and not relaxed. It is the charge that this route carries, and one that moves other atoms, or turns whole molecules, can give another size or the opposite sign.", "The reference was relaxed with its symmetry held, and is given with its own axes, origin and order of sites.", "The reference is the top of the path. Another route could be easier.", "The ideal field comes from the path's steepest slope of the energy against the polarisation, with the whole crystal turning over at once. Real crystals switch at far lower fields, by moving the walls between domains, if they don't break down first.", "Of three far references that were found, DFT was given only the two that a learned potential, PET-OMat, chose after relaxing each itself. No value here is the potential's.", "References were sought only in the crystal's primitive cell. An antipolar order that needs a larger cell wasn't tried, and could lie far lower, even below the crystal.", "The remaining notes are on the crystal's structure and ground state.", "The gap in r²SCAN is typically 20 to 30% too narrow, by our tests."], "caution": "Some of these results are doubtful; see the notes after them.", "structure": {"cell": {"a": 6.661, "c": 6.535}, "sites": [["Y", "3a", 0.0011, 0.4217, 0], ["Si", "3a", 0.001, 0.4265, 0.4972], ["B", "3a", 0.1183, 0.1005, 0.3655], ["O", "3a", 0.0749, 0.0149, 0.5719], ["O", "3a", 0.1424, 0.3376, 0.3482], ["O", "3a", 0.1501, 0.613, 0.67], ["O", "3a", 0.359, 0.1615, 0.3066], ["O", "3a", 0.5189, 0.3803, 0.6622]], "relaxed_in": "r²SCAN", "starting_structure": "a guess, made by putting other elements into another crystal's structure, and relaxing or resizing it with learned potentials"}, "values": {"spontaneous_polarisation_μC_per_cm2": 4.2, "switching_barrier_upper_bound_meV_per_atom": 17.1, "polar_well_depth_upper_bound_meV_per_atom": 17.1, "ideal_switching_field_upper_bound_MV_per_cm": 104, "its_components_along_the_axes_μC_per_cm2": {"c": -4.2}, "quanta_between_branches_μC_per_cm2": {"c": 41.7}, "shifts_along_the_polarisation_Å": {"Y": 0.08, "Si": 0.1, "B": -0.13, "O1": -0.39, "O2": 0.18, "O3": 0.1, "O4": 0.05, "O5": 0.06}, "reference_band_gap_eV": 5.63, "reference_energy_above_the_crystal_meV_per_atom": 17.1, "reference_structure": {"space_group": "P3_121", "cell": {"a": 6.579, "c": 6.678}, "sites": [["Y", "3a", 0.4133, 0, "1/3"], ["Si", "3b", 0.4313, 0, "5/6"], ["B", "3a", 0.8901, 0, "1/3"], ["O", "3b", 0.9548, 0, "5/6"], ["O", "6c", 0.1377, 0.619, 0.3402], ["O", "6c", 0.1616, 0.3567, 0.0312]]}}, "ground_state": {"method": "r²SCAN", "program": "dft", "energy_above_hull_meV_per_atom": 18, "magnetic_order": "none"}, "notes_on_the_results": {"notes": ["The shifts of the crystal's sites run from the reference to the crystal, and are measured from the mean of the O atoms. The largest shift in any direction is 0.60 Å, of O.", "The path has a gap at every point that was calculated.", "Another reference, in space group P3_121, lies 136 meV per atom above the crystal. Its unrelaxed path's barrier is 136 meV per atom. By that route the polarisation would be 37.5 μC/cm² along +c, since other atoms end in other places, and so more or less charge is carried across the crystal.", "The search went on to far references, which take a large shear, or a shift of over 1.2 Å for some atom or 0.56 Å as a root mean square. Their paths' values are printed only for comparison, since a real crystal may well not switch by so long a route.", "A far one, in space group P3_112, lies 361 meV per atom above the crystal. Its unrelaxed path's barrier is 361 meV per atom, and it carries 4.2 μC/cm².", "A far one, in space group P3_112, lies 532 meV per atom above the crystal. Its unrelaxed path's barrier is 532 meV per atom, and it carries 25.0 μC/cm².", "The remaining notes are on the crystal's structure and ground state.", "Learned potentials relaxed some other structures of this formula and put them higher, and DFT didn't calculate them, so one may still be lower."]}, "run_times": {"this_property": ["r²SCAN relaxation, 4 runs (24 atoms): from 12 s (48 k-points, 8 steps) to 17 s (4×4×4 k-mesh, 12 steps) on 16 vCPUs (AMD EPYC), summing to 55 s.", "r²SCAN single point, 4 runs (24 atoms): from 21 s (150 k-points) to 27 s (180 k-points) on 4 vCPUs (AMD EPYC), summing to 92 s.", "r²SCAN single point with band energies, 5 runs (24 atoms): from 8 s (4×4×4 k-mesh, bands at 24 k-points) to 11 s (4×4×4 k-mesh, bands at 35 k-points) on 16 vCPUs (AMD EPYC), summing to 49 s.", "r²SCAN single point with band energies, 4 runs (24 atoms): from 11 s (48 k-points, bands at 3 k-points) to 20 s (4×4×4 k-mesh, bands at 21 k-points) on 4 vCPUs (AMD EPYC), summing to 55 s.", "r²SCAN single point with Berry-phase polarisation, 31 runs (24 atoms, 4×4×4 k-mesh): 11 to 16 s each on 4 vCPUs (AMD EPYC), summing to 6.4 min.", "The learned potential PET-OMat, screening of polarisation-switching paths (24 atoms, 3 paths): 17 s on 4 vCPUs (Intel Xeon).", "Together these used 64 vCPU-minutes."]}}